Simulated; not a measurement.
{"formula": "ZnInGaTe4", "space_group": "I-4", "property": "phonon spectrum", "method": {"name": "harmonic phonons by finite displacements in r²SCAN+rVV10", "program": "The DFT code for the forces and phonopy 4.13 for the interpolation, with our own scripts for the force constants and sums", "known_error": "In our tests of r²SCAN on insulators without moments, the highest optical frequency at Γ, without any longitudinal shift, was typically 1.3% from the measured one (91 crystals) and the entropy at 298 K 1.2% (62), with nine in ten within about 6 and 4%, but one soft polar mode was 30% too low."}, "notes": ["The force constants are from frozen waves at 4 distinct wavevectors, on a superlattice that is at least 12 Å across.", "The LO–TO splitting is from Born charges and ε∞ found by perturbation theory with r²SCAN.", "The optical frequencies at Γ are without the shift of the longitudinal modes.", "The sums over the modes are given whether or not the crystal survives to each temperature, and leave out anharmonicity and thermal expansion.", "An instability between the calculated wavevectors could be missed, as could a weak one to a uniform strain.", "The Debye temperature is that of a Debye spectrum with the same mean frequency, and can lie far from the usual one, which rests on the sound waves.", "The dispersion's lines are in the reciprocal axes of the conventional cell, and run from Γ up to the wave that doubles the primitive cell. A point with * is interpolated, which is least sure for the lowest branches, and can make a real mode imaginary. At ζ = 0 the longitudinal modes have their shift for that direction.", "Wavevectors q are in the reciprocal axes of the conventional cell.", "The values leave out spin–orbit coupling.", "The remaining notes are on the crystal's structure and ground state.", "The gap in r²SCAN+rVV10 is typically 20 to 30% too narrow, by our tests.", "With spin–orbit coupling a gap in r²SCAN+rVV10 is usually too narrow, so it needn't be nearer the real one than the gap without."], "structure": {"cell": {"a": 6.135, "c": 11.895}, "sites": [["Zn", "2a", 0, 0, 0], ["In", "2b", 0, 0, 0.5], ["Ga", "2c", 0, 0.5, 0.25], ["Te", "8g", 0.227, 0.2507, 0.8619]], "relaxed_in": "r²SCAN+rVV10", "starting_structure": "a calculated one from the Open Quantum Materials Database"}, "values": {"has_imaginary_modes": false, "highest_frequency_cm-1": 217, "optical_frequencies_at_gamma_cm-1": [56, 56, 67, 72, 72, 92, 102, 130, 141, 162, 162, 168, 168, 174, 183, 188, 206, 206], "highest_longitudinal_frequency_at_gamma_cm-1": 217, "frequencies_at_zone_boundary_cm-1": {"q = (1/2, 1/2, 0)": [30, 38, 43, 44, 49, 54, 66, 73, 96, 116, 130, 137, 161, 165, 168, 172, 176, 185, 188, 210, 213], "q = (1/2, 0, 1/2)": [36, 45, 50, 57, 60, 61, 67, 74, 87, 108, 116, 132, 164, 165, 169, 175, 179, 181, 182, 212, 215], "q = (0, 0, 1)": [43, 43, 49, 51, 51, 61, 61, 68, 75, 102, 127, 144, 161, 161, 170, 170, 175, 191, 198, 214, 214]}, "dispersion_cm-1": {"(ζ, 0, 0)": {"ζ = 0": [0, 0, 0, 56, 57, 67, 72, 72, 92, 102, 130, 141, 162, 162, 168, 174, 179, 183, 188, 206, 217], "ζ = 1/4*": [24, 29, 36, 54, 60, 62, 69, 72, 91, 102, 127, 137, 163, 164, 168, 173, 180, 181, 185, 209, 216], "ζ = 1/2*": [40, 42, 48, 53, 64, 65, 68, 71, 86, 107, 119, 130, 164, 166, 169, 176, 179, 180, 182, 212, 215], "ζ = 3/4*": [44, 45, 50, 54, 57, 61, 64, 69, 79, 106, 124, 133, 162, 167, 170, 174, 174, 187, 190, 213, 215], "ζ = 1": [43, 43, 49, 51, 51, 61, 61, 68, 75, 102, 127, 144, 161, 161, 170, 170, 175, 191, 198, 214, 214]}, "(ζ, ζ, 0)": {"ζ = 0": [0, 0, 0, 56, 57, 67, 72, 72, 92, 102, 130, 141, 162, 162, 168, 174, 179, 183, 188, 206, 217], "ζ = 1/8*": [16, 21, 29, 56, 58, 63, 70, 72, 92, 103, 129, 139, 163, 163, 168, 174, 180, 182, 187, 208, 216], "ζ = 1/4*": [29, 41, 46, 50, 55, 59, 66, 70, 91, 106, 129, 135, 164, 165, 169, 173, 177, 181, 186, 210, 214], "ζ = 3/8*": [34, 42, 46, 47, 51, 57, 60, 73, 93, 112, 131, 135, 163, 165, 169, 172, 175, 182, 188, 211, 212], "ζ = 1/2": [30, 38, 43, 44, 49, 54, 66, 73, 96, 116, 130, 137, 161, 165, 168, 172, 176, 185, 188, 210, 213]}, "(0, 0, ζ)": {"ζ = 0": [0, 0, 0, 56, 56, 67, 72, 72, 93, 102, 130, 141, 162, 162, 168, 168, 183, 186, 200, 206, 206], "ζ = 1/4*": [14, 14, 22, 56, 56, 65, 70, 70, 89, 105, 132, 138, 162, 162, 168, 168, 182, 187, 200, 208, 208], "ζ = 1/2*": [27, 27, 42, 54, 54, 59, 67, 67, 83, 107, 132, 137, 162, 162, 169, 169, 180, 189, 199, 210, 210], "ζ = 3/4*": [38, 38, 52, 53, 53, 60, 63, 63, 78, 105, 128, 142, 161, 161, 170, 170, 176, 191, 198, 213, 213], "ζ = 1": [43, 43, 49, 51, 51, 61, 61, 68, 75, 102, 127, 144, 161, 161, 170, 170, 175, 191, 198, 214, 214]}}, "density_of_states": {"bin_width_cm-1": 20, "percent_of_modes": [0, 7, 19, 13, 5, 5, 9, 0, 24, 10, 10]}, "mean_frequency_cm-1": 120, "mean_frequency_by_element_cm-1": {"Zn": 136, "In": 118, "Ga": 161, "Te": 107}, "debye_temperature_of_the_mean_frequency_K": 231, "widest_gap_cm-1": 17, "branch_groups": [{"branches": 12, "range_cm-1": [0, 144], "kinetic_energy_percent": {"Te": 72, "In": 12}}, {"branches": 7, "range_cm-1": [161, 200], "kinetic_energy_percent": {"Te": 41, "Zn": 28, "In": 22}}, {"branches": 2, "range_cm-1": [206, 217], "kinetic_energy_percent": {"Ga": 71, "Te": 25}}], "zero_point_energy_meV_per_atom": 22.3, "vibrational_free_energy_meV_per_atom": {"50 K": 21, "100 K": 14, "200 K": -14, "298 K": -53, "600 K": -217, "1000 K": -495}, "vibrational_entropy_J_per_K_mol_atoms": {"50 K": 8.0, "100 K": 18.6, "200 K": 33.5, "298 K": 42.9, "600 K": 60.1, "1000 K": 72.7}, "isochoric_heat_capacity_J_per_K_mol_atoms": {"50 K": 11.5, "100 K": 19.0, "200 K": 23.1, "298 K": 24.1, "600 K": 24.7, "1000 K": 24.9}, "isochoric_specific_heat_at_298_K_J_per_g_K": 0.222, "mean_on_site_force_constant_N_per_m": {"Zn": 83, "In": 118, "Ga": 125, "Te": 108}, "rms_displacement_along_one_axis_at_298_K_Å": {"Zn": 0.129, "In": 0.12, "Ga": 0.123, "Te": 0.117}, "rms_displacement_along_one_axis_at_0_K_Å": {"Zn": 0.051, "In": 0.043, "Ga": 0.047, "Te": 0.041}, "rms_displacement_by_axis_at_298_K_Å": {"Zn": {"c": 0.129, "perpendicular to c": 0.128}, "In": {"c": 0.125, "perpendicular to c": 0.118}, "Ga": {"c": 0.113, "perpendicular to c": 0.127}, "Te": {"c": 0.116, "perpendicular to c": 0.117}}}, "ground_state": {"method": "r²SCAN+rVV10", "program": "dft", "energy_above_hull_meV_per_atom": 4, "magnetic_order": "none"}, "notes_on_the_results": {"notes": ["The zone's boundary is listed only where a wave doubles the cell. The softest mode there has 63% of its kinetic energy on Te, 16% on In and 12% on Ga."]}, "run_times": {"this_property": ["r²SCAN+rVV10 single point, 13 runs (7 atoms, 128 k-points): 18 to 31 s each on 4 vCPUs (AMD EPYC), summing to 6.0 min.", "r²SCAN+rVV10 single point, 38 runs (14 atoms, 64 k-points): 13 to 23 s each on 16 vCPUs (AMD EPYC), summing to 12 min.", "r²SCAN DFPT permittivity and Born charges with their ground state (7 atoms, 5×5×5 k-mesh, further k-points of its own for the field's response): 39 s on 16 vCPUs (AMD EPYC).", "phonopy, phonon spectrum and thermal properties from given force constants (7 atoms): 2 s on 4 vCPUs (Intel Xeon).", "phonopy, phonon density of states from given force constants (7 atoms): 2 s on 4 vCPUs (Intel Xeon).", "phonopy, phonon dispersion from given force constants (7 atoms): 1 s on 4 vCPUs (Intel Xeon).", "Together these used 3.8 vCPU-hours."]}}